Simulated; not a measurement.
{"title": "On bare rutile TiO₂(110), COF₂ hands one F to one Ti atom, while the rest of it bonds to an O atom", "sort": "barrier of a ligand's transfer to an oxide", "process": "A model of a step in thermal atomic layer etching. Materials and reagents are varied systematically, so this pair needn't be a known or workable etch.", "equation": "O* + COF₂ → O–COF* + F*", "notation": "A star marks what is bound to the surface. Each gas is the one written molecule, though some would condense or form dimers, as those of Al and Ga do strongly.", "surface": "bare rutile TiO₂(110). The reacting atom is one of the top Ti atoms, chosen for its low coordination. It starts with 5 O as neighbours. Only paths that hand the ligand to that atom were searched.", "series": [{"series": "On oxides, COF₂ hands one F to a metal atom, while the rest of it bonds to an O atom", "what_changes": "the surface", "here": "bare rutile TiO₂(110)"}, {"series": "On the (110) face of a rutile dioxide, COF₂ hands one F to a metal atom, while the rest of it bonds to an O atom", "what_changes": "the compound", "here": "TiO₂"}, {"series": "On bare rutile TiO₂(110), a reagent hands one F to one Ti atom, while the rest of it bonds to an O atom", "what_changes": "the reagent", "here": "COF₂"}], "method": {"slab": "The slab was cut from the bulk crystal, with 3 trilayers, of which the lowest is held. Its back has split water, which stands in for the crystal below. For this record DFT relaxed all but the 54 held atoms of the slab's 126 (Ti₃₆H₁₂O₇₈), in a periodic cell of 10.97 by 10.97 Å at 72° (1.15 nm²) that is 25 Å high.", "dft": "Plane-wave PAW DFT, with a cutoff of 570 eV (around which the plane waves fade out), the Γ point alone, Gaussian smearing of 0.02 eV and a dipole correction. Each gas is one molecule in a box, at the same cutoff. Structures were converged on r²SCAN+rVV10's own forces, to 0.03 eV/Å unless a doubt says otherwise, by our optimiser, in which a learned potential only chooses the next point. Each energy is then a single point with a search for lower electronic states, magnetic ones included. The values in HSE06-D3(BJ), rev-vdW-DF2, RPBE and ωB97M-V are such single points on r²SCAN+rVV10's structures, and not those methods' own minima or saddles. RPBE has no dispersion term, so can put a state that dispersion binds, as it does a large adsorbed molecule, far too high.", "search": "Paths were searched with the potential PET-MAD (PET-MAD-S 1.6, learned from r²SCAN without spin), with D3(BJ) added. From 16 choices of reacting atoms it relaxed 197 poses with the bonds half made, tried to climb from 15 of them to saddles, and drove the bonds from 20 other starts, and found 29 paths, repeats included. The choices were of these sorts: C goes to a bridging O that isn't bonded to that Ti atom; C goes to a bridging O of the same Ti atom. 3 of the lowest paths were then tried in DFT. The record gives one that runs downhill from the gas if there is one, and otherwise the lowest, preferring those without side reactions. Each saddle has a negative curvature in DFT, and was followed down on both sides. A lower path, or another reaction altogether, may exist. Any barrier between the gas and the path's start wasn't searched for in DFT. The chosen path began with the reagent's centre already on the anion, so DFT also sought the way there, by drawing that bond apart. The given path starts with the steps that it found.", "zero_point_terms": "They are harmonic, from the vibrations of 13 atoms at and around the reacting bonds, with all the others held.", "warnings": "The optimiser's points go through the program's interface for dynamics, which can warn of a trajectory's energy whenever the search jumps to an unrelated structure. A real change of electronic state at a given structure shows against its single point, and is then listed as a doubt."}, "known_errors": ["This sort of step hasn't been checked against measurements on surfaces.", "A search with twice the effort and another seed led DFT to a highest saddle or a product over 0.1 eV lower in 8 of 28 repeated cases (by up to 1.19 eV), and to another sort of outcome in 3. On bare oxides alone, it found a lower one in 4 of 7. A finer k-mesh changed 14 cases' energies by 0.003 eV on average (0.4% of their mean size), and by at most 0.01.", "Molecules and crystals passed our check of the changes between like cases, against measured or tabulated enthalpies, which include the vibrations that these energies lack. r²SCAN+rVV10's mean errors, with their shares of the enthalpies' mean size, were 0.17 eV (5%) for 19 sublimations of halides, 0.10 eV (9%) for 13 gaseous dimers and adducts, 0.31 eV (33%) for 9 gas reactions that each exchange two to four F for Cl (half of it from InF₃ alone) and 0.33 eV (35%) for 4 reactions that form gaseous acetylacetonates. In the first two groups its values mostly lie above the enthalpies. On r²SCAN+rVV10's structures the four shares were 4, 8, 50 and 52% in HSE06-D3(BJ); 11, 10, 39 and 46% in rev-vdW-DF2; 43, 42, 41 and 53% in RPBE; 4, 5, 35 and 24% in ωB97M-V.", "Energies are electronic ones, extrapolated to no smearing, with no zero-point, thermal or entropy terms and no spin–orbit coupling. They hold for this slab and coverage, and the slab's size wasn't varied for this case.", "Products in which the halogen has also taken the site of one of the surface's O weren't sought, so the series leave out the few that turned up. "], "doubts": ["Some of these results are doubtful; see the notes after them."], "reacting_bonds": {"site_and_mechanism": "C goes to a bridging O that isn't bonded to that Ti atom", "bonds_to_form": ["F130–Ti98", "C127–O126"], "bonds_to_break": ["C127–F130"]}, "outcome": "Two saddles were found on the path.", "values": [{"quantity": "barrier", "definition": "The energy of saddle 2 less that of intermediate 1. It's the path's largest rise from a minimum to a later saddle.", "eV": {"r²SCAN+rVV10": 0.87, "HSE06-D3(BJ)": 1.0, "rev-vdW-DF2": 0.82, "RPBE": 0.93, "ωB97M-V": 0.97}, "agreement": "The slab's 4 methods with dispersion span 0.18 eV, or 21% of r²SCAN+rVV10's value.", "zero_point_term_to_add_eV": {"r²SCAN+rVV10": -0.03}}, {"quantity": "saddle's energy from the gas", "definition": "The energy of saddle 2 less that of the reactants apart. It's negative where the saddle lies below the gas's level.", "eV": {"r²SCAN+rVV10": -0.4, "HSE06-D3(BJ)": -0.22, "rev-vdW-DF2": -0.15, "RPBE": 0.93, "ωB97M-V": -0.31}, "agreement": "The slab's 4 methods with dispersion agree on the sign, and span 0.25 eV, or 62% of r²SCAN+rVV10's value. RPBE, without dispersion, has the opposite sign to r²SCAN+rVV10.", "zero_point_term_to_add_eV": {"r²SCAN+rVV10": 0.04}}, {"quantity": "reverse barrier", "definition": "The energy of saddle 2 less that of the path's end. It's the largest such rise on the way back from the path's end.", "eV": {"r²SCAN+rVV10": 2.1, "HSE06-D3(BJ)": 2.15, "rev-vdW-DF2": 2.05, "RPBE": 2.21, "ωB97M-V": 2.21}, "agreement": "The slab's 4 methods with dispersion span 0.16 eV, or 8% of r²SCAN+rVV10's value.", "zero_point_term_to_add_eV": {"r²SCAN+rVV10": -0.02}}, {"quantity": "adsorption energy", "definition": "The energy of intermediate 1 less that of the reactants apart. It's negative where the gas binds. That state is a chemically bound adduct, with C127–O126 formed. Only places near the reacting sites were searched.", "eV": {"r²SCAN+rVV10": -1.27, "HSE06-D3(BJ)": -1.22, "rev-vdW-DF2": -0.97, "RPBE": 0.0, "ωB97M-V": -1.28}, "agreement": "The slab's 4 methods with dispersion agree on the sign, and span 0.31 eV, or 24% of r²SCAN+rVV10's value.", "zero_point_term_to_add_eV": {"r²SCAN+rVV10": 0.07}}, {"quantity": "reaction energy", "definition": "The energy of the path's end less that of the reactants apart. It's negative where the step releases energy. The product is the minimum in which this path ends, and may not be the lowest.", "eV": {"r²SCAN+rVV10": -2.5, "HSE06-D3(BJ)": -2.37, "rev-vdW-DF2": -2.2, "RPBE": -1.28, "ωB97M-V": -2.52}, "agreement": "The slab's 4 methods with dispersion agree on the sign, and span 0.32 eV, or 13% of r²SCAN+rVV10's value. RPBE, without dispersion, has the same sign as r²SCAN+rVV10.", "zero_point_term_to_add_eV": {"r²SCAN+rVV10": 0.06}}], "rate_constants": {"about": "log₁₀ of rates in s⁻¹ over one saddle at one site, by harmonic transition-state theory. Each takes its method's energies, and r²SCAN+rVV10's quantum vibrations of the atoms that the zero-point terms cover, with those under 50 cm⁻¹ raised to that. The spread is that of the methods with dispersion. It isn't the whole error, since tunnelling, other paths, anharmonic motion and the other atoms' entropy are left out. None is given where a barrier is too low for the theory, or from a molecule that the method binds by under 3kT. They haven't been checked against measurements, and aren't rates of growth or etching.", "tables": [{"of": "From the gas over saddle 2. It's for a free site and an ideal gas at 1 Torr, and holds while adsorbed molecules mostly desorb again. None is given where they would mostly fill the site.", "rates": [{"celsius": 150, "log10_per_second": {"r²SCAN+rVV10": null, "HSE06-D3(BJ)": null, "rev-vdW-DF2": 0.5, "RPBE": -12.4, "ωB97M-V": null}}, {"celsius": 250, "log10_per_second": {"r²SCAN+rVV10": 2.7, "HSE06-D3(BJ)": 1.0, "rev-vdW-DF2": 0.3, "RPBE": -10.1, "ωB97M-V": 1.8}, "spread_in_decades": 2.4}, {"celsius": 350, "log10_per_second": {"r²SCAN+rVV10": 2.2, "HSE06-D3(BJ)": 0.7, "rev-vdW-DF2": 0.2, "RPBE": -8.6, "ωB97M-V": 1.5}, "spread_in_decades": 2.0}]}, {"of": "From intermediate 1 over saddle 2. The molecule can desorb instead, so this doesn't rank gases by how readily they react.", "rates": [{"celsius": 150, "log10_per_second": {"r²SCAN+rVV10": 2.5, "HSE06-D3(BJ)": 1.0, "rev-vdW-DF2": 3.0, "RPBE": null, "ωB97M-V": 1.3}, "spread_in_decades": 2.0}, {"celsius": 250, "log10_per_second": {"r²SCAN+rVV10": 4.4, "HSE06-D3(BJ)": 3.2, "rev-vdW-DF2": 4.9, "RPBE": null, "ωB97M-V": 3.5}, "spread_in_decades": 1.7}, {"celsius": 350, "log10_per_second": {"r²SCAN+rVV10": 5.7, "HSE06-D3(BJ)": 4.7, "rev-vdW-DF2": 6.1, "RPBE": null, "ωB97M-V": 5.0}, "spread_in_decades": 1.4}]}, {"of": "Backwards from the path's end over saddle 2.", "rates": [{"celsius": 150, "log10_per_second": {"r²SCAN+rVV10": -13.2, "HSE06-D3(BJ)": -13.7, "rev-vdW-DF2": -12.6, "RPBE": -14.5, "ωB97M-V": -14.5}, "spread_in_decades": 1.9}, {"celsius": 250, "log10_per_second": {"r²SCAN+rVV10": -8.4, "HSE06-D3(BJ)": -8.9, "rev-vdW-DF2": -8.0, "RPBE": -9.5, "ωB97M-V": -9.5}, "spread_in_decades": 1.5}, {"celsius": 350, "log10_per_second": {"r²SCAN+rVV10": -5.2, "HSE06-D3(BJ)": -5.6, "rev-vdW-DF2": -4.8, "RPBE": -6.1, "ωB97M-V": -6.1}, "spread_in_decades": 1.3}]}]}, "notes": ["A separate search over sites and conformers found no product of this equation alone that lies more than 0.05 eV below this path's."], "states": {"about": "All of these are r²SCAN+rVV10's, unless a key names another method. An atom's number is its place in the cell, and a bonded neighbour is any atom within about 1.3 times the sum of the covalent radii, which at a saddle can be a mere contact. Energies count from the surface before the step, with any arriving gas far away. An imaginary wavenumber is from DFT's curvature along a direction that the optimiser's model gave, so its size is a lower limit. Stiff vibrations are the harmonic ones above 1300 cm⁻¹, of the atoms around the reacting bonds alone. A slab's gap and edges are those of the whole thin slab at its k-points, surface states and underside included, so they aren't the material's own. Where a molecule has no bound empty level, its LUMO is a state of its box. The dipole is the whole cell's, and is positive where its positive end is on top. A bond is called parted once it's over a fifth longer than at first, so its atoms can still be bonded neighbours.", "in_order": [{"state": "the surface before the step", "is": "a minimum", "bonded_neighbours_Å": {"Ti98": "O86 1.79, O110 1.94, O109 1.94, O119 1.94, O118 1.94", "O126": "Ti108 1.82, Ti107 1.82"}, "bader_charges_e": {"Ti98": 2.33, "O126": -1.04}, "gap_eV": {"r²SCAN+rVV10": 2.27, "HSE06-D3(BJ)": 3.43}, "band_edges_from_the_vacuum_eV": {"r²SCAN+rVV10": {"highest_filled": -7.53, "lowest_empty": -5.26}, "HSE06-D3(BJ)": {"highest_filled": -8.27, "lowest_empty": -4.84}}, "dipole_e_Å": -0.51}, {"state": "the arriving gas", "is": "a molecule of COF₂", "lengths_Å": {"C127–F130": 1.32}, "stiff_vibrations_per_cm": [1958], "bonded_neighbours_Å": {"C127": "O128 1.17, F130 1.32, F129 1.32", "F130": "C127 1.32"}, "bader_charges_e": {"C127": 2.49, "F130": -0.65}, "homo_lumo_gap_eV": {"r²SCAN+rVV10": 7.52, "HSE06-D3(BJ)": 9.08}}, {"state": "the path's start", "is": "a minimum", "energy_eV": -0.75, "lengths_Å": {"F130–Ti98": 4.48, "C127–O126": 2.59, "C127–F130": 1.3}, "stiff_vibrations_per_cm": [1311, 1866], "bonded_neighbours_Å": {"Ti98": "O86 1.79, O119 1.92, O110 1.93, O118 1.95, O109 1.95", "O126": "Ti107 1.84, Ti108 1.84", "C127": "O128 1.19, F130 1.30, F129 1.30", "F130": "C127 1.30"}, "bader_charges_e": {"Ti98": 2.33, "O126": -1.09, "C127": 2.56, "F130": -0.65, "sum over the atoms from the gas": 0.0}, "gap_eV": {"r²SCAN+rVV10": 2.27, "HSE06-D3(BJ)": 3.43}, "dipole_e_Å": -0.21, "other_bonds_since_the_reactants": "Ti99–O128 formed"}, {"state": "saddle 1", "is": "a saddle", "energy_eV": -0.63, "lengths_Å": {"F130–Ti98": 4.43, "C127–O126": 1.98, "C127–F130": 1.31}, "angles_deg": {"C127–F130–Ti98": 80, "F130–C127–O126": 95}, "imaginary_wavenumber_per_cm": 251, "stiff_vibrations_per_cm": [1662], "bonded_neighbours_Å": {"Ti98": "O86 1.79, O119 1.91, O110 1.93, O109 1.95, O118 1.96", "O126": "Ti107 1.90, Ti108 1.90", "C127": "O128 1.22, F130 1.31, F129 1.31", "F130": "C127 1.31"}, "bader_charges_e": {"Ti98": 2.33, "O126": -1.08, "C127": 2.49, "F130": -0.66, "sum over the atoms from the gas": -0.1}, "gap_eV": {"r²SCAN+rVV10": 2.27, "HSE06-D3(BJ)": 3.43}, "dipole_e_Å": -0.45, "other_bonds_since_the_reactants": "Ti99–O128 formed"}, {"state": "intermediate 1", "is": "a minimum", "energy_eV": -1.27, "lengths_Å": {"F130–Ti98": 4.41, "C127–O126": 1.38, "C127–F130": 1.35}, "bonded_neighbours_Å": {"Ti98": "O86 1.79, O119 1.89, O110 1.92, O109 1.96, O118 1.96", "O126": "C127 1.38, Ti108 2.08, Ti107 2.08", "C127": "F130 1.35, F129 1.35, O128 1.35, O126 1.38", "F130": "C127 1.35"}, "bader_charges_e": {"Ti98": 2.33, "O126": -1.22, "C127": 2.41, "F130": -0.66, "sum over the atoms from the gas": -0.04}, "gap_eV": {"r²SCAN+rVV10": 2.26, "HSE06-D3(BJ)": 3.42}, "dipole_e_Å": -0.8, "other_bonds_since_the_reactants": "Ti99–O128 formed"}, {"state": "saddle 2", "is": "a saddle", "energy_eV": -0.4, "lengths_Å": {"F130–Ti98": 2.41, "C127–O126": 1.34, "C127–F130": 1.57}, "angles_deg": {"C127–F130–Ti98": 118, "F130–C127–O126": 111}, "imaginary_wavenumber_per_cm": 201, "bonded_neighbours_Å": {"Ti98": "O119 1.81, O86 1.89, O118 1.93, O110 1.94, O109 2.10, F130 2.41", "O126": "C127 1.34, Ti107 1.97", "C127": "O128 1.31, O126 1.34, F129 1.33, F130 1.57", "F130": "C127 1.57, Ti98 2.41"}, "bader_charges_e": {"Ti98": 2.34, "O126": -1.22, "C127": 2.37, "F130": -0.63, "sum over the atoms from the gas": -0.1}, "gap_eV": {"r²SCAN+rVV10": 2.25, "HSE06-D3(BJ)": 3.41}, "dipole_e_Å": -0.85, "other_bonds_since_the_reactants": "Ti99–O128 formed, and Ti108–O126 parted"}, {"state": "the path's end", "is": "a minimum", "energy_eV": -2.5, "lengths_Å": {"F130–Ti98": 1.76, "C127–O126": 1.27, "C127–F130": 3.44}, "stiff_vibrations_per_cm": [1378, 1652], "bonded_neighbours_Å": {"Ti98": "F130 1.76, O109 1.94, O118 1.97, O119 1.97, O110 1.97, O86 2.20", "O126": "C127 1.27, Ti108 2.23, Ti107 2.23", "C127": "O128 1.23, O126 1.27, F129 1.32", "F130": "Ti98 1.76"}, "bader_charges_e": {"Ti98": 2.4, "O126": -1.3, "C127": 2.46, "F130": -0.59, "sum over the atoms from the gas": -0.01}, "gap_eV": {"r²SCAN+rVV10": 2.25, "HSE06-D3(BJ)": 3.4}, "dipole_e_Å": -0.72, "other_bonds_since_the_reactants": "Ti99–O128 formed, and O86–Ti98, Ti107–O126 and Ti108–O126 parted"}]}, "structures": {"about": "Positions in Å of the reacting groups and the atoms that hold them, with the vacuum along +z. The minima and saddles are r²SCAN+rVV10's. The slab is periodic in its plane, so two bonded atoms may be printed a cell apart.", "the path's start": "O86 2.38 1.74 12.83; Ti98 2.40 1.73 14.62; Ti99 4.79 3.46 14.71; Ti107 5.51 -0.03 14.99; Ti108 7.91 1.72 14.99; O109 0.49 1.83 14.98; O110 2.86 3.57 14.95; O118 1.93 -0.14 14.95; O119 4.30 1.58 14.87; O126 6.65 0.92 16.07; C127 5.49 2.50 17.76; O128 4.95 3.23 16.98; F129 6.66 2.72 18.28; F130 4.95 1.46 18.29", "saddle 1": "O86 2.36 1.75 12.82; Ti98 2.40 1.73 14.61; Ti99 4.82 3.42 14.77; Ti107 5.49 -0.06 14.95; Ti108 7.94 1.73 14.95; O109 0.48 1.82 14.98; O110 2.89 3.56 14.97; O118 1.93 -0.15 14.93; O119 4.29 1.53 14.78; O126 6.58 1.01 16.07; C127 5.74 2.16 17.44; O128 5.11 3.02 16.83; F129 6.86 2.45 18.06; F130 5.13 1.18 18.06", "saddle 2": "O86 2.33 1.72 12.86; Ti98 2.58 1.61 14.73; Ti99 4.80 3.54 14.84; Ti107 5.42 -0.16 14.87; Ti108 8.03 1.85 14.75; O109 0.50 1.81 15.02; O110 2.87 3.52 14.95; O118 1.92 -0.19 14.91; O119 4.37 1.55 14.47; O126 5.99 1.03 16.33; C127 5.15 1.81 17.02; O128 5.07 3.07 16.65; F129 5.31 1.66 18.33; F130 3.67 1.32 16.86", "the path's end": "O86 2.36 1.73 12.85; Ti98 2.40 1.69 15.05; Ti99 4.81 3.40 14.76; Ti107 5.38 -0.14 14.76; Ti108 8.05 1.81 14.77; O109 0.46 1.81 14.94; O110 2.93 3.59 14.94; O118 1.90 -0.20 14.86; O119 4.33 1.54 14.70; O126 6.53 1.08 16.23; C127 5.95 1.88 17.03; O128 5.26 2.86 16.77; F129 6.13 1.60 18.31; F130 2.52 1.62 16.80"}, "notes_on_the_results": {"doubts": ["Binding on this face swings with the number of layers. On the bare slab, split water is bound about 0.1 eV (8%) more strongly than the mean for six and seven layers, and NH₃ within 2% of it. The slab's highest filled level lies in its lower half, about 0.3 eV inside the upper half's gap."]}, "run_times": ["search for a molecule's low forms with the learned potential OrbMol-v2 (4 atoms): 11 s on 8 vCPUs (AMD EPYC).", "search for the step's paths with the learned potential PET-MAD and D3(BJ) (130 atoms): 3,557 s on 16 vCPUs (AMD EPYC).", "r²SCAN+rVV10 relaxation, with the learned potential PET-MAD choosing the steps, 6 runs (126 to 130 atoms): 43 to 158 s each on 16 vCPUs (AMD EPYC, Intel Xeon).", "r²SCAN+rVV10 single point, with a search for lower electronic states, 11 runs (126 to 130 atoms): 75 to 398 s each on 16 vCPUs (AMD EPYC, AMD EPYC 9755, Intel Xeon, Intel Xeon 6975P-C).", "r²SCAN+rVV10 relaxation of a molecule in the DFT code, with the learned potential PET-MAD choosing the steps (4 atoms): 28 s on 8 vCPUs (Intel Xeon).", "r²SCAN+rVV10 single point of a molecule in the DFT code, with a search for lower electronic states (4 atoms): 18 s on 8 vCPUs (AMD EPYC).", "r²SCAN+rVV10 search for saddles and their ends in the DFT code, with the learned potential PET-MAD choosing the steps, 2 runs (130 atoms): 812 to 933 s each on 16 vCPUs (Intel Xeon).", "search for the lowest product with the learned potential PET-MAD and D3(BJ) (130 atoms): 590 s on 16 vCPUs (Intel Xeon).", "rev-vdW-DF2 single point of a molecule in the DFT code, with a search for lower electronic states (4 atoms): 18 s on 8 vCPUs (Intel Xeon).", "RPBE single point of a molecule in the DFT code, with a search for lower electronic states (4 atoms): 13 s on 8 vCPUs (AMD EPYC).", "HSE06-D3(BJ) single point of a molecule in the DFT code, with a search for lower electronic states (4 atoms): 25 s on 8 vCPUs (AMD EPYC).", "ωB97M-V single point of a molecule in the DFT code, with a search for lower electronic states (4 atoms): 54 s on 8 vCPUs (Intel Xeon).", "rev-vdW-DF2 single point, with a search for lower electronic states (126 atoms): 60 s on 16 vCPUs (Intel Xeon 6975P-C).", "RPBE single point, with a search for lower electronic states (126 atoms): 35 s on 16 vCPUs (AMD EPYC).", "HSE06-D3(BJ) single point, with a search for lower electronic states (126 atoms): 16 s on one H100.", "ωB97M-V single point, with a search for lower electronic states (126 atoms): 32 s on one H100.", "rev-vdW-DF2 single points on 5 structures in the DFT code, with a search for lower electronic states (130 atoms): 337 s on 16 vCPUs (Intel Xeon).", "RPBE single points on 5 structures in the DFT code, with a search for lower electronic states (130 atoms): 237 s on 16 vCPUs (Intel Xeon).", "HSE06-D3(BJ) single points on 5 structures in the DFT code, with a search for lower electronic states (130 atoms): 88 s on one H100.", "ωB97M-V single points on 5 structures in the DFT code, with a search for lower electronic states (130 atoms): 165 s on one H100.", "r²SCAN+rVV10 force constants by finite differences in the DFT code, 6 runs (126 to 130 atoms): 491 to 1,368 s each on 16 vCPUs (AMD EPYC, Intel Xeon).", "r²SCAN+rVV10 force constants by finite differences in the DFT code (4 atoms): 86 s on 8 vCPUs (Intel Xeon)."]}